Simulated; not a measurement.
{"formula": "AmI2·2H2O", "space_group": "C2/c", "property": "relaxed structure and formation energy", "method": {"name": "r²SCAN", "program": "dft", "known_error": "On compounds of Pa to Cm in our tests, with or without rVV10, it missed over 50 measured formation enthalpies by 0.07 to 0.08 eV per atom and 147 volumes by 2.2% on average."}, "notes": ["DFT took every step of the relaxation. No distortion of lower symmetry was looked for, except any that an order of spins or orbitals brings, so the crystal may be unstable against one.", "The values with spin–orbit coupling rest on a further run, with no atom moved and the spins started along c. All the others leave it out. With Pa to Cm we haven't tested the coupling's effect on the formation energy against measurement, and it can differ much between functionals and between programs.", "The hull is built from a list of measured and predicted phases of these elements, in the same method. Most of those were relaxed by a learned potential and then loosely by DFT, which in a few left the potential's cell as it was.", "In our tests the cohesive energies of Th to Cm missed by up to 1 eV per atom.", "The density takes Am's mass number as 243.", "The formation energy leaves out zero-point energy, which matters with so much hydrogen.", "A label such as H1 counts that element's sites, in the structure's order.", "Our list of phases has no other structure of this formula, so none was compared.", "Nearly all the compounds of Am from which the hull is built are copies of like elements' compounds, so a missing competing phase is likelier than usual.", "A partly filled 5f shell has several states in r²SCAN, and a calculation can end in one that is up to 0.1 eV per atom above the lowest, with another gap and another ranking of the magnetic orders. In our tests against measurement, r²SCAN bound trivalent americium too weakly, by about 0.8 eV for each Am atom, and tetravalent by 0.4. So it can make americium divalent where it really isn't.", "The moments on americium are the spins alone, without the orbital moment. In trivalent americium, the usual kind, the orbital moment cancels the spin, so americium may really have no moment.", "Americium has no stable isotope, so this crystal is radioactive.", "With spin–orbit coupling a gap in r²SCAN is usually too narrow, so it needn't be nearer the real one than the gap without.", "r²SCAN can choose the wrong magnetic order, or give one to a crystal that really has none."], "caution": "Some of these results are doubtful; see the notes after them.", "structure": {"cell": {"a": 10.215, "b": 7.478, "c": 8.452, "beta": 98.85}, "sites": [["Am", "4e", 0, 0.0981, 0.25], ["O", "8f", 0.0155, 0.1957, 0.9444], ["H", "8f", 0.0641, 0.2647, 0.5939], ["H", "8f", 0.0877, 0.2793, 0.9341], ["I", "8f", 0.2009, 0.4578, 0.3159]], "relaxed_in": "r²SCAN", "before_relaxation": {"source": "a guess, made by putting other elements into another crystal's structure, with its cell estimated from like compounds, by learned potentials and a fit to DFT's volumes", "left_out_as_compressed": true, "compared_with": "the relaxed cell, which is over 3% larger"}}, "values": {"formation_energy_eV_per_atom": -1.259, "energy_above_hull_meV_per_atom": 17, "cohesive_energy_eV_per_atom": 3.46, "band_gap_eV": 1.22, "gap_is_direct": false, "least_direct_gap_eV": 1.23, "density_g_per_cm3": 5.55, "volume_Å3_per_atom": 17.72, "magnetic_order": "ferromagnetic", "kind_of_order_is_decided_in_this_method": false, "net_moment_μB_per_formula_unit": 7.0, "formation_energy_with_spin_orbit_eV_per_atom": -1.226, "band_gap_with_spin_orbit_eV": 0.62, "dimensions_of_bonding": 3, "is_polar": false, "nearest_neighbours_Å": {"O–H": 0.97, "H–I": 2.56, "Am–O": 2.71}, "neighbours": {"Am": "4 O (2 at 2.71 and 2 at 2.73 Å) and 4 I (2 at 3.36 and 2 at 3.38 Å)", "O": "2 H at 0.97 and 0.98 Å (104° apart) and 2 Am at 2.71 and 2.73 Å (Am–O–Am 110°)", "H1": "1 O at 0.97 Å, facing 1 I at 2.92 Å (O–H···I 113°)", "H2": "1 O at 0.98 Å, facing 1 I at 2.56 Å (O–H···I 156°)", "I": "1 H at 2.56 Å (bonded to another atom) and 2 Am at 3.36 and 3.38 Å (Am–I–Am 140°)"}, "lowest_mixture_of_other_formulas": [{"formula": "AmI3·9H2O", "space_group": "Pmmn", "share_of_atoms": 0.615, "formation_energy_eV_per_atom": -1.115, "structure_is_by_analogy": true}, {"formula": "Am2I5", "space_group": "P2_1/m", "share_of_atoms": 0.167, "formation_energy_eV_per_atom": -1.539, "structure_is_by_analogy": true}, {"formula": "AmOI", "space_group": "P4/nmm", "share_of_atoms": 0.131, "formation_energy_eV_per_atom": -2.548}, {"formula": "H2", "share_of_atoms": 0.087}], "energy_above_that_mixture_meV_per_atom": 17}, "notes_on_the_results": {"notes": ["Through its 4 O and 4 I, Am shares edges with 2 Am, and corners with 4 Am.", "The formation energy is relative to distorted double hcp Am (antiferromagnetic in r²SCAN, unlike the real metal), O₂ molecules, H₂ molecules and solid I₂.", "The magnetic order is undecided, since the lowest states are too close to rank with confidence.", "The gap depends on the order: in r²SCAN and on the same k-points, another state, with opposed spins and no net moment, has a gap that is 0.21 eV wider.", "The band gap is indirect, from the zone-boundary point k = (1, 0, 0) to Γ. Both edges of the gap belong to the majority spin. The least direct gap within one spin lies at Γ. r²SCAN puts the filled 5f levels of americium too high and the empty ones too low, so the real gap may be much wider than r²SCAN's, as it was by 1.5 to 2 eV in our tests of three dioxides. Here k is in the reciprocal axes of the conventional cell."]}, "run_times": {"relaxation_and_ground_state": ["r²SCAN single point, 4 runs (18 atoms, spin-polarised): from 44 s (30 k-points) to 79 s (36 k-points, light settings) on 4 vCPUs (Intel Xeon), summing to 3.9 min.", "r²SCAN single point, 12 runs (spin-polarised): from 23 s (36 atoms, 18 k-points, light settings) to 2.4 min (72 atoms, 32 k-points) on 16 vCPUs, summing to 11 min.", "r²SCAN relaxation, 2 runs (18 atoms, spin-polarised): 18 s (36 k-points, 2 steps) and 9.6 min (30 k-points, 41 steps) on 16 vCPUs (Intel Xeon).", "r²SCAN single point with band energies, 3 runs (18 atoms, spin-polarised): from 19 s (24 k-points, bands at 15 k-points) to 78 s (128 k-points, bands at 76 k-points) on 16 vCPUs (Intel Xeon), summing to 2.9 min.", "r²SCAN+SOC single point with band energies, 2 runs (18 atoms, 24 k-points): 2.0 min (bands at 15 k-points) and 11 min (with a search for the band edges over many further k-points) on 16 vCPUs (Intel Xeon).", "Together these used 10 vCPU-hours."]}}